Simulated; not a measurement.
{"formula": "NaMg3Al6Si6O18(BO3)3(OH)4", "space_group": "R3m", "property": "orbital make-up of the electronic states", "method": {"name": "r²SCAN, with Löwdin's projections of the states", "program": "our DFT code", "known_error": "In our tests on 61 crystals, our DFT code and VASP agreed within 0.05 eV on a centre and 1 point on a share nine times in ten, but another choice of orbitals often changes a share by 10 to 60% of itself, and typically moves a centre by 0.1 eV, or by 0.3 for an early metal's d and 0.7 for a metal's p."}, "notes": ["Our DFT code projects the states on free atoms' orbitals, made orthogonal by Löwdin's method, and our own script averages over energy, so counts and shares are approximate.", "A shell's centre is the mean energy of the middle 80% of its filled states, over all its element's atoms, and its marks are the means around their 10% and 90% points. Its count includes its share of the bonds, so a formally empty shell has one too.", "What a shell has below the lowest energy that is counted, as in the 2s bands of N, O and F, is left out, so its count can be short.", "Energies are from the valence-band top, and states are counted down to −12 eV. A shell may have gaps between its marks, so its centre is a mean and needn't be a level. Weight in a distant band can pull a mark far out, and the centre too.", "The shares of the highest filled and the lowest empty state are means over any states that are degenerate with them. Those within 0.3 eV can differ, since a flatter band nearby can outweigh that state.", "The remaining notes are on the crystal's structure and ground state.", "The gap in r²SCAN is typically 20 to 30% too narrow, by our tests."], "caution": "Some of these results are doubtful; see the notes after them.", "structure": {"cell": {"a": 15.968, "c": 7.185}, "sites": [["Na", "3a", 0, 0, 0.0007], ["Mg", "9b", 0.0632, 0.9368, 0.6303], ["Al", "18c", 0.0352, 0.405, 0.3109], ["H", "3a", 0, 0, 0.3476], ["H", "9b", 0.1346, 0.8654, 0.8797], ["Si", "18c", 0.0018, 0.1923, 0.259], ["B", "9b", 0.2233, 0.7767, 0.47], ["O", "3a", 0, 0, 0.4801], ["O", "9b", 0.0925, 0.9075, 0.1688], ["O", "9b", 0.1351, 0.8649, 0.7453], ["O", "9b", 0.2405, 0.7595, 0.8562], ["O", "9b", 0.2716, 0.7284, 0.4459], ["O", "18c", 0.0093, 0.1984, 0.4809], ["O", "18c", 0.0483, 0.3811, 0.8422], ["O", "18c", 0.1228, 0.3952, 0.4809]], "relaxed_in": "r²SCAN", "starting_structure": "a calculated one from the Materials Cloud three-dimensional crystals database, as copied in the data set Massive Atomic Diversity"}, "values": {"filled_shells": {"Al 3p": {"electrons_per_atom": 0.7, "centre_eV": -4.4, "lower_mark_eV": -6.9, "upper_mark_eV": -2.1}, "H 1s": {"electrons_per_atom": 0.3, "centre_eV": -6.09, "lower_mark_eV": -7.0, "upper_mark_eV": -4.0}, "Si 3p": {"electrons_per_atom": 0.9, "centre_eV": -4.89, "lower_mark_eV": -7.2, "upper_mark_eV": -2.5}, "B 2p": {"electrons_per_atom": 1.0, "centre_eV": -4.35, "lower_mark_eV": -6.6, "upper_mark_eV": -2.1}, "O 2p": {"electrons_per_atom": 5.2, "centre_eV": -3.04, "lower_mark_eV": -6.5, "upper_mark_eV": -0.8}}, "shares_within_0.3_eV_of_the_valence_band_top_percent": {"O 2p": 98, "the rest": 2}, "shares_within_0.3_eV_of_the_conduction_band_bottom_percent": {"H 1s": 14, "O 2p": 5, "Al 3p": 2, "Si 3p": 1, "the rest": 78}, "shares_of_the_highest_filled_state_percent": {"O 2p": 99, "the rest": 1}, "shares_of_the_lowest_empty_state_percent": {"H 1s": 14, "O 2p": 3, "the rest": 83}}, "ground_state": {"method": "r²SCAN", "program": "our DFT code", "energy_above_hull_meV_per_atom": 0, "magnetic_order": "none"}, "notes_on_the_results": {"notes": ["The rest of the states lies in shells that aren't named, such as most elements' outer s, or in no orbital, as between the atoms. At the conduction-band bottom it is so large that the named shells are a poor description. Most metals' empty p shells aren't projected on, so their neighbours' counts and shares take in part of that weight."]}, "run_times": {"this_property": ["Our DFT code, r²SCAN single point with density of states (54 atoms, 4×4×4 k-mesh, 9×9×9 k-mesh for the density of states): 2.8 min on 16 vCPUs (AMD EPYC)."]}}